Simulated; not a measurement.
{"formula": "Cs8Ga5H15", "space_group": "Fd-3", "property": "band gap under pressure", "method": {"name": "r²SCAN, from cells of slightly less and more volume with the shape and atoms relaxed, at 0 K", "program": "dft", "known_error": "In our tests of r²SCAN on nine mostly stiff crystals without moments, the gap's dE/d ln V was on average 1.0 eV from the measured one and its dE/dP 7 meV per GPa, though a soft crystal's error per GPa can be many times that."}, "notes": ["The remaining notes are on the crystal's structure and ground state.", "The gap in r²SCAN is typically 20 to 30% too narrow, by our tests."], "structure": {"origin_choice": 2, "cell": {"a": 17.268}, "sites": [["Cs", "16c", 0, 0, 0], ["Cs", "48f", 0.4496, 0.125, 0.125], ["Ga", "8a", 0.125, 0.125, 0.125], ["Ga", "32e", 0.2082, 0.2082, 0.2082], ["H", "8b", 0.625, 0.625, 0.625], ["H", "16d", 0.5, 0.5, 0.5], ["H", "96g", 0.0451, 0.0572, 0.3015]], "relaxed_in": "r²SCAN", "starting_structure": "a measured one, of the deuterated compound, from the Crystallography Open Database"}, "values": {"gap_slope_with_pressure_meV_per_GPa": null, "gap_slope_with_log_volume_eV": null, "least_direct_gap_slope_with_log_volume_eV": null, "hydrostatic_bulk_modulus_GPa": null}, "ground_state": {"method": "r²SCAN", "program": "dft", "energy_above_hull_meV_per_atom": 0, "band_gap_eV": 3.03, "magnetic_order": "none"}, "notes_on_the_results": {"notes": ["Under pressure the structure rearranges, with atoms moving by up to 0.15 Å, so the numbers that follow may be far off, and don't count as results. With 2% less and more volume (steps of 0.02 in ln V), and the shape and atoms relaxed, the pressure changes by +0.28 and −0.22 GPa, which is a bulk modulus of 12.5 GPa. The r²SCAN gap changes by −10 meV when squeezed and by +4 meV when stretched, so dE/d ln V is 0.36 eV and dE/dP is −29.1 meV per GPa. The least direct gap changes by −13 meV when squeezed and by +7 meV when stretched, so its dE/d ln V is 0.51 eV and its dE/dP is −40.7 meV per GPa."]}, "run_times": {"this_property": ["r²SCAN relaxation in a fixed cell, 3 runs (56 atoms, 3×3×3 k-mesh): from 9 s (1 step) to 39 s (8 steps) on 16 vCPUs (AMD EPYC), summing to 76 s.", "r²SCAN single point with band energies, 3 runs (56 atoms, 2×2×2 k-mesh, bands at 8 k-points): 11 to 14 s each on 16 vCPUs (AMD EPYC), summing to 37 s.", "Together these used 30 vCPU-minutes."]}}